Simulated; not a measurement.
{"formula": "Ta2PdSe5", "space_group": "Cmcm", "property": "relaxed structure and formation energy", "method": {"name": "r²SCAN+rVV10", "program": "dft", "known_error": "On layered crystals in our tests, it missed measured formation enthalpies by 0.08 eV per atom and volumes by 1.9% on average. Its competing phases and elements may have used any of our builds. Put on one zero, their energies agreed within 0.13 meV per atom in nine of ten, but about one magnetic run in fifty ended in another state."}, "notes": ["A learned potential took the relaxation's first steps, and DFT finished it. No distortion of lower symmetry was looked for, except any that an order of spins or orbitals brings, so the crystal may be unstable against one.", "The values with spin–orbit coupling rest on a further run, with no atom moved. All the others leave it out.", "The hull is built from a list of measured and predicted phases of these elements, in the same method. Most of those were relaxed by a learned potential and then loosely by DFT, which in a few left the potential's cell as it was.", "In our tests the cohesive energies of 22 transition metals missed by 0.4 eV per atom on average, and a compound carries its elements' errors in proportion.", "A label such as Se1 counts that element's sites, in the structure's order.", "The formation energy is relative to fcc Pd (ferromagnetic in r²SCAN+rVV10, unlike the real metal; the moments lower that metal by about 10 meV per Pd atom), bcc Ta and trigonal Se.", "Our list of phases has no other structure of this formula, so none was compared."], "caution": "Some of these results are doubtful; see the notes after them.", "values": {"formation_energy_eV_per_atom": -0.791, "energy_above_hull_meV_per_atom": 27, "cohesive_energy_eV_per_atom": 5.12, "band_gap_eV": 0.0, "states_at_fermi_level_per_eV_per_atom": 0.12, "unenhanced_sommerfeld_coefficient_mJ_per_K2_per_mol_of_atoms": 0.29, "density_g_per_cm3": 7.78, "volume_Å3_per_atom": 23.04, "magnetic_order": "none", "formation_energy_with_spin_orbit_eV_per_atom": -0.789, "band_gap_with_spin_orbit_eV": 0.0, "states_at_fermi_level_with_spin_orbit_per_eV_per_atom": 0.12, "dimensions_of_bonding": 2, "is_polar": false, "nearest_neighbours_Å": {"Pd–Se": 2.49, "Ta–Se": 2.57}, "neighbours": {"Pd": "4 Se (2 at 2.49 and 2 at 2.52 Å) and 4 Ta at 2.87 Å [PdSe₄ tetrahedron, angles 90 to 114°]", "Ta": "6 Se at 2.57 to 2.69 Å and 2 Pd at 2.87 Å [TaSe₆ octahedron, angles 81 to 109°]", "Se1": "2 Pd at 2.52 Å and 2 Ta at 2.61 Å", "Se2": "1 Pd at 2.49 Å and 2 Ta at 2.57 Å", "Se3": "3 Ta (2 at 2.63 and 1 at 2.69 Å)"}, "shortest_distances_of_other_pairs_Å": {"Pd–Pd": 3.56, "Ta–Ta": 3.56}, "lowest_mixture_of_other_formulas": [{"formula": "TaSe2", "space_group": "P6_3/mmc", "share_of_atoms": 0.534, "formation_energy_eV_per_atom": -0.938, "structure_is_from": "the Materials Project"}, {"formula": "Ta2Pd3Se8", "space_group": "Pbam", "share_of_atoms": 0.438, "formation_energy_eV_per_atom": -0.7, "structure_is_from": "the Materials Project"}, {"formula": "TaPd5", "space_group": "Cmmm", "share_of_atoms": 0.029, "formation_energy_eV_per_atom": -0.406, "structure_is_from": "Alexandria"}], "energy_above_that_mixture_meV_per_atom": 27}, "structure": {"cell": {"a": 3.561, "b": 13.094, "c": 15.815}, "sites": [["Pd", "4c", 0, 0.1798, 0.25], ["Ta", "8f", 0, 0.2895, 0.6103], ["Se", "4c", 0, 0.8165, 0.25], ["Se", "8f", 0, 0.0698, 0.1217], ["Se", "8f", 0, 0.3415, 0.054]], "relaxed_in": "r²SCAN+rVV10", "before_relaxation": {"source": "a guess, made by putting other elements into another crystal's structure, and relaxing or resizing it with learned potentials", "space_group": "Cmcm", "cell": {"a": 3.582, "b": 13.741, "c": 16.047}, "sites": [["Pd", "4c", 0, 0.174, 0.25], ["Ta", "8f", 0, 0.2923, 0.6099], ["Se", "4c", 0, 0.8037, 0.25], ["Se", "8f", 0, 0.0745, 0.118], ["Se", "8f", 0, 0.3338, 0.0549]]}}, "notes_on_the_results": {"notes": ["The states at the Fermi level are averaged over about 0.1 eV. Its bands overlap so little that this average may be what gives it most of them, so they and the Sommerfeld coefficient are only rough.", "Through its 4 Se, Pd shares edges with 4 Ta, and corners with 2 Pd (Pd–Se–Pd 90°). Through its 6 Se, Ta shares edges with 2 Pd and 4 Ta, and a corner with 1 Ta (Ta–Se–Ta 116°).", "The strongest bonds, judged by their lengths, form layers, and the shortest contact between those is Se–Se at 3.64 Å.", "No lower state came from starting with parallel spins.", "It has no gap, as the valence and conduction bands overlap, by at least 0.10 eV.", "With spin–orbit coupling it has no gap, as the valence and conduction bands overlap by at least 0.08 eV. Without it there is none, as they overlap by at least 0.10 eV. The two overlaps come from different k-points, so a change in them needn't all be the coupling's.", "Its bands, in r²SCAN+rVV10, touch or overlap only slightly, and that functional can close a real gap."]}, "run_times": {"relaxation_and_ground_state": ["The learned potential PET-MAD, first guess at the structure, which DFT may not use (16 atoms): 12 s on 4 vCPUs (AMD EPYC).", "r²SCAN+rVV10 single point (16 atoms, 40 k-points, spin-polarised): 42 s on 4 vCPUs (Intel Xeon).", "r²SCAN+rVV10 single point, 3 runs (16 atoms, 120 k-points, light settings): from 9 s to 27 s (spin-polarised) on 16 vCPUs (Intel Xeon), summing to 53 s.", "r²SCAN+rVV10 relaxation, 3 runs (16 atoms): from 20 s (225 k-points, 2 steps) to 71 s (225 k-points, 7 steps) on 16 vCPUs (Intel Xeon), summing to 2.2 min.", "r²SCAN+rVV10 single point with band energies, 4 runs (16 atoms, 160 k-points): from 17 s (bands at 10 k-points) to 50 s (bands at 150 k-points) on 16 vCPUs (Intel Xeon), summing to 2.2 min.", "r²SCAN+rVV10 single point with density of states (16 atoms, 54 k-points, 432-point k-mesh for the density of states): 27 s on 16 vCPUs (Intel Xeon).", "r²SCAN+rVV10+SOC single point with density of states (16 atoms, 54 k-points, 432-point k-mesh for the density of states): 92 s on 16 vCPUs (Intel Xeon).", "r²SCAN+rVV10+SOC single point with band energies (16 atoms, 54 k-points, bands at 13 k-points): 35 s on 16 vCPUs (Intel Xeon).", "Together these used 2.2 vCPU-hours."]}}